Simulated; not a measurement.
{"formula": "ThPt", "space_group": "Cmcm", "property": "electron–phonon coupling and superconductivity", "method": {"name": "Harmonic phonons and their coupling to the electrons by linear response in r²SCAN, without spin–orbit coupling, and then the isotropic Eliashberg equations, with an assumed μ* of 0.13, the conventional value (arXiv:cond-mat/9604124), which we take at the phonons' root mean square energy", "program": "dft", "known_error": "In our tests on 39 superconductors it gave 0.3 to 5.5 times the measured transition temperature, and typically 1.3 times, on 20 its λ was typically 1.5 times the value inferred from experiment, and a few metals that hardly superconduct, or don't, got transitions of up to 12 K."}, "notes": ["The mesh of phonons stands for a supercell 11 Å wide. The electrons' smearing of 0.4 eV, with which the phonons were calculated, can hide a weak charge-density wave. For the sums over the Fermi surface, the phonons and their coupling were interpolated onto a much denser mesh.", "Spin–orbit coupling is left out, which may matter with Th and Pt.", "A transition temperature of zero means that none was found down to 0.1 K."], "caution": "Some of these results are doubtful; see the notes after them.", "structure": {"cell": {"a": 3.934, "b": 11.284, "c": 4.446}, "sites": [["Th", "4c", 0, 0.136, 0.25], ["Pt", "4c", 0, 0.4037, 0.25]], "relaxed_in": "r²SCAN", "starting_structure": "a calculated one from the Materials Project"}, "values": {"electron_phonon_coupling_lambda": 0.35, "lambda_by_the_element_that_moves": {"Th": 0.18, "Pt": 0.17}, "three_lowest_branches_share_of_lambda_percent": 49, "most_strongly_coupled_share_of_the_zone_that_gives_half_of_lambda_percent": 42, "superconducting_temperature_K": 0.0, "superconducting_temperature_at_other_mu_star_K": {"0.10": 0.14, "0.16": 0}, "superconducting_temperature_anisotropic_K": 0.0, "sommerfeld_coefficient_with_phonon_enhancement_mJ_per_K2_per_mol_of_formula_units": 4.0, "states_of_both_spins_at_fermi_level_per_eV_per_atom": 0.63, "plasma_energy_eV": 5.1, "root_mean_square_fermi_speed_1e6_m_per_s": 0.63, "coupling_weighted_logarithmic_mean_phonon_energy_meV": 7.9, "coupling_weighted_root_mean_square_phonon_energy_meV": 9.5, "lambda_times_mean_square_phonon_energy_meV2": 31, "phonon_energy_below_which_half_of_lambda_lies_meV": 8.6, "highest_phonon_energy_meV": 17}, "measured": ["Measured: superconducting temperature 0.44 K (B_f)."], "ground_state": {"method": "r²SCAN", "program": "dft", "energy_above_hull_meV_per_atom": 0, "magnetic_order": "none"}, "notes_on_the_results": {"notes": ["With an eighth of the points on the mesh for the Fermi surface, λ comes out within 1%. The full mesh's density of states is within 3% of the converged one. The phonons' own mesh wasn't refined. The phonons were calculated directly at none of the wavevectors that would double the primitive cell, so an instability there could be missed."]}, "run_times": {"this_property": ["r²SCAN single point (4 atoms, 100 k-points): 7 s on 4 vCPUs (Intel Xeon).", "r²SCAN relaxation (4 atoms, 420 k-points, 4 steps): 17 s on 4 vCPUs (Intel Xeon).", "r²SCAN relaxation (4 atoms, 2,112 k-points, 5 steps): 18 s on 16 vCPUs (Intel Xeon).", "r²SCAN DFPT electron–phonon coupling with its ground state, Boltzmann resistivity and Eliashberg equations (4 atoms, 405 k-points, 15-point q-mesh, 7,680-point fine k- and q-mesh): 24 min on 60 vCPUs (Intel Xeon).", "Together these used 24 vCPU-hours."]}}